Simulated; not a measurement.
{"formula": "AgGaS2", "space_group": "I-42d", "property": "electric field gradients and quadrupole couplings", "method": {"name": "r²SCAN", "program": "dft", "known_error": "In our tests on 74 crystals, 83 quadrupole couplings of various elements lay typically 10% from the measured ones, and within 25% four times in five, though small ones can be far off."}, "notes": ["The gradients are for atoms at rest. Vzz is the tensor's principal value of largest size. A coupling is the size of eQVzz/h, for the isotope's tabulated quadrupole moment Q (Stone, IAEA, INDC(NDS)-0833, 2021).", "The remaining notes are on the crystal's structure and ground state.", "r²SCAN puts Cu's and Ag's filled d levels too high, so such a compound's gap is typically 0.6 to 1.1 eV too narrow, and can close."], "caution": "Some of these results are doubtful; see the notes after them.", "structure": {"cell": {"a": 5.758, "c": 10.384}, "sites": [["Ag", "4a", 0, 0, 0], ["Ga", "4b", 0, 0, 0.5], ["S", "8d", 0.2894, 0.25, 0.125]], "relaxed_in": "r²SCAN", "starting_structure": "a measured one from the Crystallography Open Database"}, "values": {"sites": {"Ag": {"Vzz_1e21_V_per_m2": 5.43, "asymmetry": 0.0}, "Ga": {"Vzz_1e21_V_per_m2": -0.112, "asymmetry": 0.0, "Vzz_axis": "along c", "isotope": "69Ga", "quadrupole_coupling_size_MHz": 0.461, "highest_NQR_line_MHz": 0.231}, "S": {"Vzz_1e21_V_per_m2": -8.23, "asymmetry": 0.87, "isotope": "33S", "quadrupole_coupling_size_MHz": 13.8, "highest_NQR_line_MHz": 7.73}}}, "ground_state": {"method": "r²SCAN", "program": "dft", "energy_above_hull_meV_per_atom": 0, "magnetic_order": "none"}, "notes_on_the_results": {"notes": ["By Löwdin's projections, Ga's p orbital along the axis of Vzz holds 0.56 electrons, and the two across it 0.56 each on average. These counts move charge from anions to cations, so they compare only between sites with like neighbours, and to about 0.03 electron. So small an imbalance says little about the gradient.", "Where the asymmetry is near 1, Vzz's sign and axis say little."]}, "run_times": {"this_property": ["r²SCAN single point with electric field gradients (8 atoms, 245 k-points): 6 s on 4 vCPUs (AMD EPYC).", "r²SCAN single point (8 atoms, 245 k-points): 8 s on 4 vCPUs (AMD EPYC).", "Together these used 56 vCPU-seconds."]}}